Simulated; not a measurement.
{"formula": "Cd2Sn2AsP3", "space_group": "C2", "property": "point defect", "of": {"defect": "Sn on Cd's site"}, "method": {"name": "HSE06 supercell at one k-point, with the atoms held where r²SCAN+rVV10 left them after a search in PBEsol, and corrected for its size", "program": "VASP 6.6.1, with our DFT code for the band gap and the permittivities, and pydefect 0.10.1 for the correction"}, "notes": ["Charges from +2 to 0 were calculated, in a supercell of 48 atoms whose images lie 11.1 Å apart. There, at one mean-value k-point, away from Γ, VASP relaxed eleven defect structures with PBEsol, and then, with r²SCAN+rVV10, the best at each charge that the defect held. A relaxation stops, often at its first step in the second functional, once it is predicted to gain under 4 meV more in the first or 8 meV in the second, and that gain is counted. One that runs out of steps may have up to 50 meV left. The size correction (after Kumagai and Oba) uses a static permittivity of 13.9 to 14.3 by axis.", "Only the nearest neighbours are listed, so longer bonds may be left out.", "A shallow level's depth isn't the hybrid's own, since the model takes its mass and permittivity from the study in r²SCAN."], "caution": "Some of these results are doubtful; see the notes after them.", "structure": {"cell": {"a": 13.079, "b": 5.939, "c": 5.977, "beta": 116.97}, "sites": [["Cd", "4c", 0.1297, 0, 0.8697], ["Sn", "4c", 0.1256, 0.511, 0.3785], ["As", "2a", 0, 0.2561, 0], ["P", "2b", 0, 0.751, 0.5], ["P", "4c", 0.2505, 0.2596, 0.7409]], "relaxed_in": "r²SCAN+rVV10", "starting_structure": "a calculated one from the Open Quantum Materials Database"}, "values": {"host_band_gap_eV": 0.97, "stable_charges": [2, 1, 0], "further_charges_may_be_stable": true, "transition_levels": [{"charges": "+2/+1", "above_valence_band_eV": 0.94, "below_conduction_band_eV": 0.02, "kind": "shallow donor"}, {"charges": "+1/0", "above_valence_band_eV": 0.97, "below_conduction_band_eV": 0.0, "kind": "shallow donor"}]}, "ground_state": {"method": "r²SCAN+rVV10", "program": "our DFT code", "energy_above_hull_meV_per_atom": 2, "magnetic_order": "none"}, "notes_on_the_results": {"notes": ["VASP then ran HSE06 on three of the defect's structures and on the perfect cell, with the atoms held. Those are the states that were stable in r²SCAN or might become so, and the hybrid hasn't tested any other charge. The valence-band top is the perfect cell's highest level, moved by r²SCAN's step from its k-point to the true top, and the gap of 1.0 eV is HSE06's by our DFT code. These values leave out spin–orbit coupling, which narrows the ground state's gap by 0.02 eV.", "As the Fermi level rises through the gap, the defect's charge goes from +2 to +1, then 0. (+2/+1) is shallow: no deeper state of its electron was found, and a hydrogen-like model with a calculated band mass of 0.082 free-electron masses binds it by roughly 0.023 eV. (+1/0) is shallow: no deeper state of its electron was found, and a hydrogen-like model with a calculated band mass of 0.082 free-electron masses binds it by under 0.01 eV. No negative state was found to be stable in the gap.", "Counting from the valence-band top, the study from r²SCAN+rVV10's energies, in the same gap, has (+2/+1) shallow, about 0.023 eV from the conduction-band bottom by a hydrogen-like model; (+1/0) shallow, under 0.01 eV from the conduction-band bottom by a hydrogen-like model.", "At a charge of +2, it has 3 P at 2.55 Å and 1 As at 2.62 Å, where Cd had 3 P at 2.56 Å and 1 As at 2.64 Å.", "No run was made at a negative charge, since the search stops where PBEsol shows no level of the defect's own for more electrons, so such a state isn't ruled out.", "The remaining notes are on the crystal's structure and ground state.", "At its size, the gap in r²SCAN+rVV10 is typically 20 to 40% too narrow, by our tests, and can be under half the real one."], "on_the_method": {"known_error": "This sort of defect wasn't checked systematically, but donors' levels deeper than 0.1 eV were 0.3 eV from measured ones on average, and anion vacancies' 0.5 eV."}}, "run_times": {"this_property": ["Our DFT code, r²SCAN single point, 2 runs (8 atoms): 12 s (48 k-points) and 27 s (200 k-points) on 4 vCPUs.", "Our DFT code, r²SCAN single point with band energies, 2 runs (8 atoms, 128 k-points): 17 s (bands at 5 k-points) and 34 s (bands at 194 k-points) on 4 vCPUs (Intel Xeon 6975P-C).", "Our DFT code, HSE06 single point (8 atoms, 75 k-points): 68 s on 16 vCPUs (AMD EPYC).", "Our DFT code, r²SCAN single point with band energies (8 atoms, 5×5×5 k-mesh, bands at 4 k-points): 10 s on 4 vCPUs (Intel Xeon 6975P-C).", "Our DFT code, r²SCAN DFPT Γ-point phonons, permittivity and Born charges with their ground state (8 atoms, 200 k-points, further k-points of its own for the field's response): 20 min on 4 vCPUs (Intel Xeon Platinum 8259CL).", "pydefect, finite-size charge corrections, 14 runs: 2 to 5 s each on 4 vCPUs, summing to 50 s.", "Its runs, timed or not, include those on the perfect crystal, and the semilocal search for the defect's structures."]}}